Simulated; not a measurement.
{"formula": "NiO", "space_group": "Fm-3m", "property": "the optical frequencies, with the atoms that move in each", "method": {"name": "lattice dynamics at Γ, starting from the crystal as relaxed in PBE+U (U = 6.2 eV on Ni)", "program": "our DFT code", "run_in": "PBE+U", "as_run": ["Our DFT code calculated the vibrations at Γ by perturbation theory in PBE+U, for the relaxed crystal, in its magnetic order and averaged over that order's domains."], "in_general": "The harmonic frequencies at the zone centre of the primitive cell are calculated in the ground state's own method and magnetic order, for a metal or an insulator. They leave out the longitudinal shift, anharmonicity and the rest of the zone, so they can't show that a crystal is stable. Against 15 or more crystals' measurements, r²SCAN's and HSE06's highest frequency was typically 2 or 3% off, more if soft. Our DFT code gives the force constants, or VASP the forces on displaced atoms, from which our own scripts take them. The scripts impose the crystal's symmetry and the acoustic sum rule, and find the modes."}, "structure": {"cell": {"a": 4.251}, "sites": [["Ni", "4a", 0, 0, 0], ["O", "4b", 0.5, 0.5, 0.5]], "relaxed_in": "PBE+U (U = 6.2 eV on Ni)", "starting_structure": "a measured one from the Crystallography Open Database"}, "values": {"lowest_optical_vibration_at_Γ_in_cm⁻¹": 349, "highest_vibration_at_Γ_without_the_longitudinal_shift_in_cm⁻¹": 349}, "notes_on_the_results": {"notes": ["Our DFT code calculated the vibrations at Γ by perturbation theory in PBE+U, for the relaxed crystal, in its magnetic order and averaged over that order's domains.", "Optical vibrations at Γ in cm⁻¹: 349 (×3). Its kinetic energy is 79% O and 21% Ni. In a polar crystal these are the transverse frequencies.", "Each element's frequency in cm⁻¹, if one of its atoms moved in every primitive cell, all in step, with the other atoms held, as a root mean square over sites and directions: Ni 161 and O 309. That leaves out the forces between an atom and its own copies, the nearest 3.0 Å away, so an atom that moved alone could be far faster. The root mean square of all the frequencies at Γ, with the three acoustic ones as zero, is 247 cm⁻¹."]}, "run_times": {"this_calculation": ["Our DFT code, PBE+U DFPT Γ-point phonons with their ground state (4 atoms, 256 k-points, spin-polarised): 46 s on 4 vCPUs (Intel Xeon)."]}}